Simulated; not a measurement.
{"material": "amorphous Hf₃₁Al₃₀Ti₂₁Y₁₈ oxide", "nominal_atomic_percent": {"Al": 10.87, "Hf": 11.23, "O": 63.77, "Ti": 7.61, "Y": 6.52}, "how_its_cells_were_made": "The learned potential PET-MAD-S 1.6 cooled 6 melts of about 100 atoms (starting temperature 4000 to 4500 K) at 89 to 98 K/ps, with its pressure corrected to DFT's, to 45% of their starting temperature, and then to 300 K in a few ps. VASP, in r²SCAN+rVV10 without spin, then relaxed each glass's atoms and volume at 0 K. Springs kept the hot anions from pairing. So fast a quench leaves more disorder than a real glass has, and the composition may really crystallise or unmix.", "cell": "Number 3 of 6. One cell's values scatter about the glass's.", "atoms_in_the_cell": {"Al": 10, "Hf": 11, "O": 62, "Ti": 8, "Y": 6}, "structure": {"method": "A learned potential's quench, last relaxed in r²SCAN+rVV10 by our DFT code.", "cubic_cell_side_angstrom": 10.503, "positions_angstrom": {"Al": [[9.86, 1.15, 6.37], [5.99, 4.73, 9.49], [8.46, 3.25, 7.02], [5.69, 2.4, 7.16], [3.66, 4.98, 6.55], [8.36, 1.36, 3.41], [3.89, 1.25, 1.21], [7.88, 6.47, 3.48], [2.07, 3.94, 0.21], [5.64, 1.69, 3.83]], "Hf": [[7.96, 7.35, 9.74], [10.32, 2.57, 9.18], [2.25, 9.13, 6.83], [1.34, 6.67, 4.89], [7.03, 1.47, 9.67], [0.54, 1.85, 1.8], [7.02, 9.15, 2.0], [2.54, 2.05, 7.39], [2.85, 4.24, 3.33], [6.01, 9.87, 6.25], [6.25, 4.41, 4.6]], "O": [[0.05, 0.9, 10.4], [6.27, 8.12, 0.14], [0.58, 2.1, 7.3], [4.46, 5.54, 9.77], [5.68, 1.33, 5.61], [8.78, 8.13, 1.01], [0.09, 5.47, 5.78], [6.36, 5.71, 3.07], [2.61, 5.69, 7.76], [6.86, 3.56, 6.47], [7.8, 10.49, 0.36], [0.65, 7.79, 6.8], [5.29, 8.33, 2.54], [5.2, 5.55, 5.98], [2.61, 1.65, 5.4], [6.85, 0.37, 3.16], [2.92, 8.85, 3.26], [6.82, 6.01, 8.7], [2.98, 7.56, 5.69], [8.45, 2.79, 10.34], [3.96, 9.8, 5.47], [2.5, 2.3, 1.01], [9.15, 5.77, 10.41], [6.1, 3.12, 8.86], [0.17, 7.94, 3.64], [8.99, 5.44, 2.49], [1.42, 5.82, 10.07], [8.88, 7.05, 7.82], [1.86, 3.21, 9.07], [1.13, 5.59, 3.15], [9.43, 4.13, 8.17], [5.73, 8.59, 7.75], [9.53, 0.11, 2.25], [8.64, 1.64, 7.91], [7.95, 5.63, 5.04], [4.11, 3.3, 7.11], [0.73, 8.79, 0.91], [9.15, 9.06, 9.19], [5.89, 8.16, 5.13], [3.1, 0.26, 7.93], [3.2, 7.55, 0.65], [1.49, 0.25, 2.75], [1.27, 2.98, 3.33], [9.43, 0.46, 4.7], [2.98, 8.24, 8.58], [0.17, 10.2, 7.18], [5.96, 0.71, 8.04], [6.76, 4.74, 0.62], [9.32, 2.73, 5.61], [3.29, 10.25, 0.53], [4.65, 3.37, 3.84], [7.14, 2.73, 3.8], [5.37, 1.21, 0.27], [0.29, 3.61, 0.56], [4.19, 0.99, 2.96], [9.26, 2.65, 2.48], [1.36, 9.85, 5.05], [8.01, 9.26, 6.43], [3.79, 6.28, 3.47], [2.53, 4.84, 5.24], [3.17, 4.73, 1.39], [7.96, 8.17, 3.38]], "Ti": [[2.98, 6.55, 9.37], [8.52, 4.32, 0.91], [2.49, 8.99, 1.49], [9.5, 8.82, 7.35], [9.61, 9.82, 0.39], [2.87, 0.3, 4.27], [0.08, 9.76, 3.7], [4.31, 7.88, 4.19]], "Y": [[6.88, 6.85, 6.67], [4.92, 6.31, 1.48], [0.13, 6.68, 1.47], [0.25, 5.79, 7.93], [4.67, 9.59, 9.35], [10.01, 4.14, 4.12]]}}, "density": {"method": "The volume that VASP's r²SCAN+rVV10 gave after the learned potential's quench.", "known_error": "It was 4% from the measured density (root mean square) in 45 oxide glasses and dense films.", "g_per_cm3": 5.94}, "thermal_conductivity": {"method": "Calculated by the harmonic theory of Allen and Feldman, in r²SCAN+rVV10 without spin, by our plane-wave PAW DFT code. That relaxed the cell's atoms again at its volume, to 0.003 eV/Å, and found its force constants by perturbation theory, at 500 eV and Γ. They were interpolated to 4×4×4 wavevectors, with the long-ranged forces of the Born charges. A mode's diffusivity sums its couplings to the others by the heat flux, and we gave that sum's delta function a Gaussian's standard deviation of 1.3 meV, which is four spacings of the lower half of the modes. The modes have Bose–Einstein statistics, and the structure is frozen at every temperature. Anharmonicity, the long free paths of sound waves, any electrons' heat and a film's interfaces are left out.", "known_error": "It usually reads low, and it failed its check on films. For about 55 bulk oxide glasses at room temperature, it gave a median 0.8 of the measured value, and 0.65 to 1.1 for eight in ten. About a quarter of those were measured as diffusivities, which we multiplied by our own heat capacities. For 19 oxide and nitride films the median was 0.8 too, but that range was 0.5 to 1.6, and it predicted the changes between one laboratory's films no better than assuming none. In–Zn and In–Ga–Zn oxides read 0.45 to 0.75, and no oxide of Hf or Zr could be checked. Other temperatures are nearly unchecked, and the cold values can be much lower still, as Si₃N₄'s was at 100 K.", "at_300_k_w_per_m_k": 0.936, "along_x_y_and_z_at_300_k_w_per_m_k": [0.955, 0.91, 0.945], "by_temperature_w_per_m_k": {"100 K": 0.411, "150 K": 0.602, "200 K": 0.748, "250 K": 0.857, "300 K": 0.936, "400 K": 1.04, "500 K": 1.1, "600 K": 1.13}}, "dielectric_response": {"method": "Perturbation theory in r²SCAN+rVV10 by our DFT code, on a shifted 2×2×2 mesh, with the ions' part from the harmonic modes at Γ. One soft mode can dominate that part in a cell.", "known_error": "These weren't themselves checked against measurements. In 356 oxide cells both constants were a median 2% above those of a method in VASP, whose static constant erred by about 25% against measured oxides. That one was 1.6 to 1.8 times too high for five of nine films with much La or Zr, and only 0.4 to 0.6 of the four highest measured constants, those of Nb₂O₅, SrTa₂O₆, LaLuO₃ and a bismuth borate.", "electronic_dielectric_constant": 4.12, "static_dielectric_constant": 17.5, "mean_born_charges_e": {"Al": 3.05, "Hf": 4.87, "O": -2.34, "Ti": 4.7, "Y": 3.89}}, "run_times": ["r²SCAN+rVV10 relaxation, perturbation theory with a field and Allen–Feldman sums in our DFT code (97 atoms): 534 s on 16 vCPUs (AMD EPYC)."]}